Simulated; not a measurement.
{"step": "SiH3Cl* → SiH2Cl* + H*", "covered_by": "CH2CHCH2*, 6 in the cell, or 5.2 a nm²", "face": "NiSi₂(111)", "about": "Part of a network of reactions for the thermal atomic layer deposition of NiSi2 on itself. The slab was cut from the crystal at rev-vdW-DF2's lattice (a = 5.437 Å), and is 10.9 Å thick, with its lowest 50% of atoms held and Si outermost. In rev-vdW-DF2 it had the lowest surface energy of 18 endings of 9 low-index faces that aren't polar, each in its smallest cell, at chemical potentials midway between those of the film's equilibria with its two neighbouring solids. In rev-vdW-DF2's tests of this slab with Cl, CO and an adatom, a finer k-mesh than the energies' moved an energy of adsorption by up to 0.02 eV (2.5%), a wider cell (where the site was the same) by 0.009 eV (1.1%), and more held layers by 0.01 eV (1.2%), where the percentages are of those energies' mean size.", "method": "Plane-wave PAW DFT in our DFT code. rev-vdW-DF2 made the structures and vibrations, from starts that learned potentials proposed, and r²SCAN+rVV10, optB88-vdW and RPBE are single points on those structures. optB88-vdW is close kin to rev-vdW-DF2, so their agreement shows little. RPBE has no dispersion, so it binds large fragments too weakly, to the slab and to each other. A star marks what is adsorbed. Energies are electronic, with no zero-point energy unless they say so. PET-MAD ran with D3 dispersion. The slab is Ni36Si72, with its lowest 54 atoms held, in a cell of 1.15 nm² by 30 Å, with a dipole correction. Its k-mesh is 2×2 shifted for structures and 3×3 shifted for energies, which are extrapolated from a Gaussian smearing of 0.2 eV. Each energy had a search for lower electronic states. rev-vdW-DF2's also tested for a magnet, and the other methods have spin only where it found one. In a bond or a structure the slab's atoms are marked (s) and the layer's (l), and z is from the slab's highest atom under the layer alone. Atoms count as bonded within 1.22 times the sum of their covalent radii plus 0.1 Å, and hollows of different stacking aren't told apart. Wavenumbers are with the slab held still, so by the reduced mass the stretch of a bond to one of its atoms is too low, by up to about half where that atom is much the lighter. The layer is held still too, so the stretch of a heavy atom's bond to one of its light atoms can be several times too low. The layer's copies are spectators, and whatever the equation names is added to them. Every structure has that same count, which stay whole on the slab but are arranged anew, and its energy is taken against the layer alone, as its own search arranged it, which needn't be the lowest way. What is added can squeeze the spectators into the rest of a small cell, which can cost more than on a wide face at this coverage. Only a metal atom that is added, bare or in a complex, may bond to spectators, and not if one of its ligands is their like. Any other bond to one counts as another species, and so as another step. Whether such a layer would form, or last at a process's temperature, isn't tested here. Each reactant and product is at its lowest found, in a cell of its own with the whole layer. But SiH3Cl* was sought by landing the free molecule, so a lower form may lie behind a barrier. A path may pass through such a form, and the values still count from the given one.", "the_layer_alone_in_rev-vdW-DF2": {"copies_by_their_bonds": {"C to 1 Si": 4, "C to 1 Si (×3)": 2}, "it_rebuilds_the_face": "It moves atoms of the slab by up to about 0.9 Å."}, "search": "The learned potential PET-MAD began 18 scans and 40 guesses with the bonds half made, tried tops in 112 further arrangements of the spectators, and refined the lowest. DFT tried 1 of its lowest paths, and a lower one may exist. Moves between sites, of the spectators too, are taken to be faster than the step.", "known_errors": ["Against 15 barriers of small molecules on Ru, Rh, Ir and NiAl, derived from measurements (three are those of functionals that match molecular beams, one of them RPBE), the mean absolute error was 0.41 eV (46% of the mean size) in rev-vdW-DF2, 0.50 (55%) in r²SCAN+rVV10, 0.35 (39%) in optB88-vdW and 0.16 (18%) in RPBE. On average rev-vdW-DF2 put the 7 from the gas 0.56 eV (77%) too low, the 5 splittings on the surface 0.29 eV (31%) too low and the 3 recombinations 0.28 eV (22%) too high. In rev-vdW-DF2, 29 differences between them of over 0.2 eV (0.87 on average) were 58% off, and 86% had the right sign. So rev-vdW-DF2 missed our pass mark (0.2 eV and 25%, with differences under 50% off and 85% right in sign). RPBE met it. Trends between faces are barely tested. No measured case had a halogen, a precursor or a large ligand, or was on Mo or a silicide.", "That check is of clean faces. Among spectators only two values were checked, water's binding among O on Ru and CO's barrier to burning among O on Rh (with 0.44 of a layer, against the measured 0.5), and the mean absolute error was 0.18 eV (20% of the mean size) in rev-vdW-DF2, 0.33 (37%) in r²SCAN+rVV10, 0.18 (21%) in optB88-vdW and 0.27 (30%) in RPBE. These are too few for a pass.", "A lower arrangement may exist. A fragment that is no step's reactant has seldom had such a start.", "Of 161 random states and tops on covered faces, a search twice as long from another seed found one lower by over 0.1 eV for 29 (18%), by 1.12 eV at most, and only a higher one for 25. It found one for 1 of the 2 that had none.", "In 14 random cases with no spin in the narrower cells, VASP's r²SCAN+rVV10 gave the saddles' heights over their two ends within 0.008 eV of this program's on average (1.0% of their mean size), and 0.04 eV at worst."], "outcome": "The top is a saddle that was converged on DFT's forces, with a negative curvature along its mode. DFT relaxations from its two sides gave the structures before and after it. Those could stop at 0.05 eV/Å, so either may be a shelf and no true minimum.", "top_above_the_reactants_eV": {"covered": {"rev-vdW-DF2": 1.4, "r²SCAN+rVV10": 1.25, "optB88-vdW": 1.6, "RPBE": 2.27, "range": "1.02 eV, 63% of their mean size (0.35 eV without RPBE)"}, "clean": {"rev-vdW-DF2": 0.52, "r²SCAN+rVV10": 0.56, "optB88-vdW": 0.57, "RPBE": 0.62}}, "top_above_the_free_molecule_eV": {"covered": {"rev-vdW-DF2": 1.09, "r²SCAN+rVV10": 0.94, "optB88-vdW": 1.18, "RPBE": 2.41, "range": "1.47 eV, 105% of their mean size (0.24 eV without RPBE)", "signs": "agree"}, "clean": {"rev-vdW-DF2": 0.23, "r²SCAN+rVV10": 0.26, "optB88-vdW": 0.21, "RPBE": 0.77}}, "top_above_the_products_eV": {"covered": {"rev-vdW-DF2": 2.08, "r²SCAN+rVV10": 2.25, "optB88-vdW": 2.19, "RPBE": 2.15, "range": "0.17 eV, 8% of their mean size (0.17 eV without RPBE)"}, "clean": {"rev-vdW-DF2": 1.27, "r²SCAN+rVV10": 1.53, "optB88-vdW": 1.3, "RPBE": 1.26}}, "reaction_energy_eV": {"covered": {"rev-vdW-DF2": -0.68, "r²SCAN+rVV10": -1.01, "optB88-vdW": -0.59, "RPBE": 0.12, "range": "1.13 eV, 188% of their mean size (0.42 eV without RPBE)", "signs": "differ, but only by RPBE's"}, "clean": {"rev-vdW-DF2": -0.75, "r²SCAN+rVV10": -0.97, "optB88-vdW": -0.73, "RPBE": -0.64}}, "rise_of_the_top_from_the_clean_face_eV": {"rev-vdW-DF2": 0.86, "r²SCAN+rVV10": 0.67, "optB88-vdW": 0.97, "RPBE": 1.65, "range": "0.98 eV, 94% of their mean size (0.30 eV without RPBE)", "signs": "agree"}, "rates": {"about": "By transition-state theory, at kT/h over the highest in free energy of the top and the two sides, with no tunnelling, diffusion or count of equivalent paths. Where two fragments meet, a constant is per site, and is to be multiplied by both coverages. The adsorbate's atoms vibrate harmonically on a rigid slab, with imaginary modes and those under 50 cm⁻¹ raised to that, which understates the entropy of what is loosely bound. They leave out the layer's own vibrations and the entropy of its arrangements.", "°C": [200, 300, 400], "forward": {"rev-vdW-DF2_zero_point_change_to_the_top_eV": -0.08, "rev-vdW-DF2_prefactor_over_the_top_at_300_°C_per_s": "1.1e+11", "log10_rate_constant_per_s": {"rev-vdW-DF2": [-3.0, -0.5, 1.2], "r²SCAN+rVV10": [-1.4, 0.8, 2.3], "optB88-vdW": [-5.2, -2.3, -0.3], "RPBE": [-12.2, -8.1, -5.3], "range": [10.8, 8.9, 7.6], "range_without_RPBE": [3.8, 3.1, 2.6]}}, "backward": {"rev-vdW-DF2_zero_point_change_to_the_top_eV": -0.1, "rev-vdW-DF2_prefactor_over_the_top_at_300_°C_per_s": "1.5e+13", "log10_rate_constant_per_s": {"rev-vdW-DF2": [-8.0, -4.3, -1.6], "r²SCAN+rVV10": [-9.9, -5.8, -2.9], "optB88-vdW": [-9.2, -5.3, -2.5], "RPBE": [-8.7, -4.8, -2.1], "range": [1.9, 1.5, 1.3], "range_without_RPBE": [1.9, 1.5, 1.3]}}, "from_the_gas": {"about": "Of an ideal gas that is trapped at every collision, and then either leaves or takes this step, on 15 sites a nm². It assumes a free way to where the path begins, which may be a ready hole in the layer, so the real chance may be orders of magnitude lower.", "collisions_per_site_and_s_at_10_Pa": [9900.0, 9000.0, 8300.0], "log10_chance_per_collision_if_the_way_in_is_free": {"rev-vdW-DF2": [-15.1, -13.0, -11.5], "r²SCAN+rVV10": [-13.4, -11.6, -10.3], "optB88-vdW": [-16.0, -13.8, -12.2], "RPBE": [-29.2, -24.6, -21.4], "range": [15.8, 13.0, 11.1], "range_without_RPBE": [2.6, 2.2, 1.9]}}}, "in_rev-vdW-DF2": {"apart": {"SiH3Cl*": "it lies clear of the slab", "H*": "H to 1 Si", "SiH2Cl*": "Si to 1 Si"}, "along_the_path": {"before": {"eV_against_the_top_on_the_structures_mesh": -1.08, "parting_Si1–H2_Å": 1.49, "bonded": "it lies clear of the slab"}, "top": {"eV_against_the_top_on_the_structures_mesh": 0.0, "parting_Si1–H2_Å": 1.76, "bonded": "Si to 1 Si; H to 1 Si"}, "after": {"eV_against_the_top_on_the_structures_mesh": -0.92, "parting_Si1–H2_Å": 2.67, "bonded": "Si to 1 Si; H to 1 Ni and 1 Si"}}, "at_the_top": {"bonds_to_the_slab_Å": {"Si1–Si(s)": [2.56], "H2–Si(s)": [1.77]}, "own_bonds_Å": {"Si1–H2": 1.76, "Si1–H3": 1.48, "Si1–H4": 1.49, "Si1–Cl5": 2.09}, "bader_charge_e": -0.27, "bader_charges_e": {"Si1": 2.27, "H2": -0.54, "H3": -0.63, "H4": -0.62, "Cl5": -0.74}, "work_function_eV": {"the_layer_alone": 3.99, "with_it": 4.17}, "wavenumbers_cm-1": "715i 70 105 118 140 210 444 475 679 739 793 890 1107 2168 2196", "to_the_nearest_spectators_Å": ["H4–H(l) 1.90", "H4–H(l) 2.07", "Cl5–H(l) 2.59"], "structure_Å": "Si1 0.00 0.00 1.93; H2 1.14 0.46 0.68; H3 -0.15 1.35 2.52; H4 -1.29 -0.72 2.04; Cl5 1.16 -1.08 3.30; Si(s) 0.06 -0.02 -0.63; H(l) -3.07 -1.11 1.48; H(l) -1.37 -2.77 1.76; H(l) 2.37 -3.03 2.10"}}, "notes": ["In RPBE the reactant lies above the free molecule at this structure, so barriers and rates from that state mean little there."], "notes_on_the_results": {"doubts": ["SiH3Cl*, with the layer, moves an atom of the slab by about 0.92 Å, so it doesn't simply lie on the face as that was cut.", "H*, with the layer, moves an atom of the slab by about 1.35 Å, so it doesn't simply lie on the face as that was cut.", "SiH2Cl*, with the layer, moves an atom of the slab by about 1.06 Å, so it doesn't simply lie on the face as that was cut.", "The top, with the layer, moves an atom of the slab by about 1.15 Å, so it doesn't simply lie on the face as that was cut."]}, "run_times": ["a search for a fragment's layers with the learned potential PET-MAD (196 atoms): 9,263 s on 16 vCPUs (AMD EPYC).", "anneals by molecular dynamics, and relaxations with a learned potential, and not DFT (156 atoms): 119 s on one shared H100.", "relaxations with a learned potential, and not DFT (156 atoms): 1 s on one shared H100.", "rev-vdW-DF2 relaxation of a slab in our DFT code, 5 runs (156 atoms): 159 to 388 s each on 16 vCPUs (AMD EPYC, Intel Xeon).", "rev-vdW-DF2 single point on a slab in our DFT code, with a search for lower electronic states, 3 runs (156 to 161 atoms): 41 to 478 s each on 16 vCPUs (AMD EPYC).", "a search for a fragment's poses with the learned potential PET-MAD (113 atoms): 447 s on 16 vCPUs (AMD EPYC).", "a search for a step's saddles with the learned potential PET-MAD, 2 runs (113 to 161 atoms): 3,520 to 6,590 s each on 16 vCPUs (AMD EPYC, Intel Xeon).", "a search for a fragment's poses among spectators with the learned potential PET-MAD (161 atoms): 2,550 s on 16 vCPUs (Intel Xeon).", "rev-vdW-DF2 search for a saddle and its ends in our DFT code, with the learned potential PET-MAD choosing the steps (161 atoms): 1,070 s on 16 vCPUs (Intel Xeon).", "r²SCAN+rVV10 single point on a slab in our DFT code, with a search for lower electronic states, 2 runs (156 to 161 atoms): 301 to 580 s each on 16 vCPUs (AMD EPYC, Intel Xeon).", "optB88-vdW single point on a slab in our DFT code, with a search for lower electronic states, 2 runs (156 to 161 atoms): 101 to 106 s each on 16 vCPUs (AMD EPYC, Intel Xeon).", "RPBE single point on a slab in our DFT code, with a search for lower electronic states, 2 runs (156 to 161 atoms): 98 to 103 s each on 16 vCPUs (AMD EPYC, Intel Xeon).", "rev-vdW-DF2 force constants of an adsorbate by finite differences in our DFT code (161 atoms): 1,712 s on 16 vCPUs (Intel Xeon)."]}